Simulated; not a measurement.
{"material": "PbSn₀.₂₅Ti₀.₇₅O₃/K₀.₅Na₀.₅SbO₃ on K₀.₅Na₀.₅SbO₃(001)", "family": "junctions of perovskite oxides", "design": {"substrate": "K0.5Na0.5SbO3", "face": "001", "first": "PbSn0.25Ti0.75O3", "second": "K0.5Na0.5SbO3"}, "junction": "PbSn₀.₂₅Ti₀.₇₅O₃/K₀.₅Na₀.₅SbO₃ on K₀.₅Na₀.₅SbO₃(001)", "structure": "perovskite", "substrate": "K₀.₅Na₀.₅SbO₃", "face": "(001)", "method": {"program": "dft", "version": "0.2.0 for most permittivities and relaxations of superlattices", "settings": "PAW at 520 eV. Each layer is relaxed in r²SCAN as a strained bulk crystal. Its band edges are those of a dielectric-dependent hybrid, which is PBE0 with its share of exact exchange set once to the inverse of the layer's electronic permittivity in r²SCAN. r²SCAN adds the shifts from a finer k-mesh and from spin–orbit coupling. The potentials at the atoms of an r²SCAN superlattice line up the two layers, whose middles are held while the interfaces relax, and the barriers are the mean of its two interfaces'."}, "check_against_measurements": {"summary": "The barrier for holes was compared with five measured junctions (Schafranek et al., 2011; Treske et al., 2015; Baniecki et al., 2017; Kim et al., 2019; Hoffmann et al., 2026), which are too few for a verdict. Two of the five are photoemission values that their authors think 0.3 and 0.4 eV too small, and two more junctions were left out since laboratories disagree. Its mean error was 0.58 eV in a value, more than the measured values' mean size of 0.34 eV, and 0.43 eV in a change between two junctions, which beats predicting no change (0.73 eV) only through one of the five. Two barriers calculated as 1.1 eV were measured as 0.16 and 0.30 eV, and one calculated as −0.54 eV as 0.15 eV. HSE06, which hadn't been chosen beforehand, did better on the same five, with 0.37 eV in a value and 0.16 eV in a change. The barrier for electrons did worse than predicting no change, with a mean error of 1.2 eV on six junctions, whose values were derived from valence offsets and gaps, or from tunnelling fits that their authors call underestimates (Kim et al., 2017 and 2019; Cho et al., 2021). Alloys and the gaps are unchecked.", "properties": {"barrier for holes": {"bar": "missed, with too few cases, an error in a change of 0.43 eV, against a bar of 0.35 and 0.73 for predicting no change, and an error in a value of 0.58 eV, against a bar of 0.17", "least_change_taken_as_resolved": "0.75 eV"}}, "failed": {"barrier for electrons": "an error in a change of 0.83 eV, against a bar of 0.13 and 0.27 for predicting no change"}}, "warnings": "An alloy is one small ordered cell, the interfaces are undoped, and the atoms don't vibrate. Whether a layer could be grown, or would relax its strain, separate or take another structure, is untested. Each bulk layer keeps a centre of inversion, so a ferroelectric is calculated unpolarised. The superlattice's free planes can polarise. In five junctions with a titanate, barring their moves in the plane changed the r²SCAN line-up by up to 0.05 eV. Relaxed in the DFT code's r²SCAN, eleven alloys' lattice constants lay from 0.1% below to 0.8% above the interpolated ones, so an alloy's strains can be out by that much. Two B cations in equal amounts are in rock-salt order, whose gap may be far from a random alloy's. The layers share an AO plane at one interface and a BO₂ plane at the other, and the barriers are the mean of the two. Those planes leave no charge even where the cations' valences differ, so any electron gas is left out.", "definitions": "The barrier for electrons is the second layer's conduction edge less the first's, and that for holes is the first's valence edge less the second's. Of the four methods, the last is the result, and the only one that the check against measurements speaks of. The substrate only sets the lattice in the plane. Strain is positive under tension, against a lattice that in an alloy is interpolated linearly between calculated ones.", "barriers_from_the_first_layer_into_the_second_eV": {"r²SCAN": {"electrons": -1.539, "holes": 0.853}, "HSE06": {"electrons": -2.001, "holes": 1.313}, "dielectric-dependent hybrid": {"electrons": -1.719, "holes": 1.733}, "that hybrid with spin–orbit coupling": {"electrons": -1.687, "holes": 1.728}}, "calculated_alignment": "staggered (type II)", "layers": [{"material": "PbSn₀.₂₅Ti₀.₇₅O₃", "is_an_ordered_model_of_an_alloy": true, "strains_along_the_cell_vectors_in_the_plane_percent": [-1.73, -1.73], "principal_strains_in_the_plane_percent": [-1.73, -1.73], "strain_along_the_growth_percent": 1.87, "mean_bonds_A": {"Sn–O": 2.044, "Ti–O": 1.967}, "mean_B_O_B_angles_degrees": {"in the plane": 166.1, "across the plane": 177.8}, "electronic_permittivity_r2scan": 6.97, "share_of_exact_exchange": 0.144, "orbitals_of_the_edges_r2scan": {"valence": {"O 2p": 0.721, "Pb 6s": 0.273}, "conduction": {"Ti 3d": 1.0}}, "gap_eV": {"r²SCAN": 1.836, "HSE06": 2.648, "dielectric-dependent hybrid": 2.557, "that hybrid with spin–orbit coupling": 2.536}, "structure_before_relaxing_A": {"symbols": ["O", "O", "O", "O", "O", "O", "O", "O", "O", "O", "O", "O", "Sn", "Ti", "Ti", "Ti", "Pb", "Pb", "Pb", "Pb"], "cell": [[5.516, 0.0, 0.0], [0.0, 5.516, 0.0], [0.0, 0.0, 8.021463]], "positions": [[1.2411, 1.5169, -0.200536], [3.9991, 1.2411, 0.200536], [1.5169, 4.2749, -0.200536], [4.2749, 3.9991, 0.200536], [0.275801, 0.0, 2.005366], [2.482199, 2.758, 2.005366], [1.2411, 1.5169, 4.211267], [3.9991, 1.2411, 3.810195], [1.5169, 4.2749, 4.211267], [4.2749, 3.9991, 3.810195], [-0.275801, 0.0, 6.016097], [3.033801, 2.758, 6.016097], [0.0, 0.0, 0.0], [2.758, 2.758, 0.0], [0.0, 0.0, 4.010731], [2.758, 2.758, 4.010731], [2.758, 0.0, 2.005366], [0.0, 2.758, 2.005366], [2.758, 0.0, 6.016097], [0.0, 2.758, 6.016097]]}, "structure_after_relaxing_A": {"symbols": ["O", "O", "O", "O", "O", "O", "O", "O", "O", "O", "O", "O", "Sn", "Ti", "Ti", "Ti", "Pb", "Pb", "Pb", "Pb"], "cell": [[5.516, 0.0, 0.0], [0.0, 5.516, 0.0], [0.001394, -0.009905, 8.086799]], "positions": [[1.166786, 1.652312, 8.069346], [3.853857, 1.165586, 0.026897], [1.663537, 4.34051, 8.059901], [4.350608, 3.853784, 0.017452], [0.040269, -0.013226, 2.072438], [2.72237, 2.766125, 2.033957], [1.468192, 1.286694, 4.059265], [4.224992, 1.462438, 4.016561], [1.292402, 4.043657, 4.070238], [4.049202, 4.219402, 4.027533], [5.477125, 0.003321, 6.01436], [2.795024, 2.73997, 6.052842], [-0.0, 0.0, 0.0], [2.758, 2.758, 0.0], [0.000697, -0.004952, 4.043399], [2.758697, 2.753048, 4.043399], [2.752052, -0.009073, 2.074224], [0.011102, 2.755801, 2.073698], [2.765342, -0.000832, 6.012575], [-0.009708, 2.750294, 6.0131]]}}, {"material": "K₀.₅Na₀.₅SbO₃", "is_an_ordered_model_of_an_alloy": true, "strains_along_the_cell_vectors_in_the_plane_percent": [0.0, 0.0], "principal_strains_in_the_plane_percent": [0.0, 0.0], "strain_along_the_growth_percent": 0.74, "mean_bonds_A": {"Sb–O": 1.981}, "mean_B_O_B_angles_degrees": {"in the plane": 161.7, "across the plane": 162.4}, "electronic_permittivity_r2scan": 4.18, "share_of_exact_exchange": 0.239, "orbitals_of_the_edges_r2scan": {"valence": {"O 2p": 0.999}, "conduction": {"O 2s": 0.153, "O 2p": 0.484, "Sb 5s": 0.333, "K 4s": 0.013, "Na 3s": 0.015}}, "gap_eV": {"r²SCAN": 1.149, "HSE06": 1.96, "dielectric-dependent hybrid": 2.571, "that hybrid with spin–orbit coupling": 2.577}, "structure_before_relaxing_A": {"symbols": ["O", "O", "O", "O", "O", "O", "O", "O", "O", "O", "O", "O", "Sb", "Sb", "Sb", "Sb", "K", "Na", "K", "Na"], "cell": [[5.516, 0.0, 0.0], [0.0, 5.516, 0.0], [0.0, 0.0, 7.801]], "positions": [[1.2411, 1.5169, -0.19502], [3.9991, 1.2411, 0.19502], [1.5169, 4.2749, -0.19502], [4.2749, 3.9991, 0.19502], [0.275807, 0.0, 1.95025], [2.482193, 2.758, 1.95025], [1.2411, 1.5169, 4.09552], [3.9991, 1.2411, 3.70548], [1.5169, 4.2749, 4.09552], [4.2749, 3.9991, 3.70548], [-0.275807, 0.0, 5.85075], [3.033807, 2.758, 5.85075], [0.0, 0.0, 0.0], [2.758, 2.758, 0.0], [0.0, 0.0, 3.9005], [2.758, 2.758, 3.9005], [2.758, 0.0, 1.95025], [0.0, 2.758, 1.95025], [2.758, 0.0, 5.85075], [0.0, 2.758, 5.85075]]}, "structure_after_relaxing_A": {"symbols": ["O", "O", "O", "O", "O", "O", "O", "O", "O", "O", "O", "O", "Sb", "Sb", "Sb", "Sb", "K", "Na", "K", "Na"], "cell": [[5.516, 0.0, 0.0], [0.0, 5.516, 0.0], [0.0, 0.0, 7.858382]], "positions": [[1.177326, 1.580605, 7.575973], [3.976721, 1.218639, 0.000683], [1.539279, 4.297361, 7.857699], [4.338674, 3.935395, 0.282408], [0.14704, 0.265925, 1.964595], [2.491161, 2.611451, 1.964595], [1.177326, 1.580605, 4.211599], [3.976721, 1.218639, 3.928508], [1.539279, 4.297361, 3.929873], [4.338674, 3.935395, 3.646782], [5.36896, -0.265925, 5.893786], [3.024839, 2.904549, 5.893786], [-0.0, 0.0, 0.0], [2.758, 2.758, 0.0], [-0.0, 0.0, 3.929191], [2.758, 2.758, 3.929191], [2.802361, -0.045026, 1.964595], [0.058822, 2.700937, 1.964595], [2.713639, 0.045026, 5.893786], [-0.058822, 2.815063, 5.893786]]}}], "superlattice": {"thicknesses_A": {"K₀.₅Na₀.₅SbO₃": 21.6, "PbSn₀.₂₅Ti₀.₇₅O₃": 26.3}, "atoms_held": [1, 3, 6, 8, 11, 14, 17, 20, 23, 26, 29, 31, 34, 36, 39, 42, 45, 48, 51, 53, 56, 59, 63, 66, 70, 73, 76, 79, 82, 85, 89, 92, 95, 98, 102, 105, 108, 111, 115, 118], "structure_before_relaxing_A": {"symbols": ["O", "O", "O", "O", "O", "O", "O", "O", "O", "O", "O", "O", "O", "O", "O", "O", "O", "O", "O", "O", "O", "O", "O", "O", "O", "O", "O", "O", "O", "O", "O", "O", "O", "Sb", "Sb", "Sb", "Sb", "Sb", "Sb", "Sb", "Sb", "Sb", "Sb", "Sb", "K", "K", "K", "Na", "Na", "Na", "K", "K", "Na", "Na", "Na", "O", "O", "O", "O", "O", "O", "O", "O", "O", "O", "O", "O", "O", "O", "O", "O", "O", "O", "O", "O", "O", "O", "O", "O", "O", "O", "O", "O", "O", "O", "O", "O", "O", "O", "O", "O", "O", "O", "O", "Sn", "Sn", "Sn", "Ti", "Ti", "Ti", "Ti", "Ti", "Ti", "Ti", "Ti", "Ti", "Ti", "Pb", "Pb", "Pb", "Pb", "Pb", "Pb", "Pb", "Pb", "Pb", "Pb", "Pb", "Pb", "Pb"], "cell": [[5.516, 0.0, 0.0], [0.0, 5.516, 0.0], [0.00453, -0.032191, 47.892647]], "positions": [[1.181856, 1.548414, 47.610239], [1.177326, 1.580605, 7.575973], [1.177326, 1.580605, 15.434355], [3.976721, 1.218639, 7.859065], [3.976721, 1.218639, 15.717447], [1.54381, 4.26517, 47.891965], [1.539279, 4.297361, 7.857699], [1.539279, 4.297361, 15.716081], [4.338674, 3.935395, 8.14079], [4.338674, 3.935395, 15.999172], [0.14704, 0.265925, 1.964595], [0.14704, 0.265925, 9.822977], [0.14704, 0.265925, 17.681359], [2.491161, 2.611451, 1.964595], [2.491161, 2.611451, 9.822977], [2.491161, 2.611451, 17.681359], [1.177326, 1.580605, 4.211599], [1.177326, 1.580605, 12.069981], [1.177326, 1.580605, 19.928363], [3.976721, 1.218639, 3.928508], [3.976721, 1.218639, 11.78689], [3.976721, 1.218639, 19.645272], [1.539279, 4.297361, 3.929873], [1.539279, 4.297361, 11.788255], [1.539279, 4.297361, 19.646637], [4.338674, 3.935395, 3.646782], [4.338674, 3.935395, 11.505164], [4.338674, 3.935395, 19.363546], [5.36896, 5.250075, 5.893786], [5.36896, 5.250075, 13.752168], [3.024839, 2.904549, 5.893786], [3.024839, 2.904549, 13.752168], [3.024839, 2.904549, 21.61055], [-0.0, -0.0, 0.0], [5.516, -0.0, 7.858382], [5.516, -0.0, 15.716764], [2.758, 2.758, 7.858382], [2.758, 2.758, 15.716764], [5.516, -0.0, 3.929191], [5.516, -0.0, 11.787573], [5.516, -0.0, 19.645955], [2.758, 2.758, 3.929191], [2.758, 2.758, 11.787573], [2.758, 2.758, 19.645955], [2.802361, 5.470974, 1.964595], [2.802361, 5.470974, 9.822977], [2.802361, 5.470974, 17.681359], [0.058822, 2.700937, 1.964595], [0.058822, 2.700937, 9.822977], [0.058822, 2.700937, 17.681359], [2.713639, 0.045026, 5.893786], [2.713639, 0.045026, 13.752168], [5.457178, 2.815063, 5.893786], [5.457178, 2.815063, 13.752168], [5.457178, 2.815063, 21.61055], [1.16574, 1.659741, 23.614798], [1.167135, 1.649836, 31.701597], [1.168528, 1.639931, 39.788396], [3.854206, 1.16311, 23.659148], [3.8556, 1.153205, 31.745947], [3.856994, 1.1433, 39.832746], [3.853857, 1.165586, 0.026897], [1.662491, 4.347939, 23.605353], [1.663885, 4.338034, 31.692152], [1.665279, 4.328129, 39.778951], [4.350957, 3.851308, 23.649703], [4.35235, 3.841403, 31.736502], [4.353744, 3.831498, 39.823301], [4.350608, 3.853784, 0.017452], [0.040617, -0.015702, 25.704689], [0.042011, 5.490393, 33.791488], [0.043405, 5.480488, 41.878287], [2.722718, 2.763649, 25.666208], [2.724112, 2.753744, 33.753007], [2.725506, 2.743839, 41.839806], [1.46854, 1.284218, 27.691516], [1.469934, 1.274313, 35.778315], [1.471328, 1.264408, 43.865114], [4.225341, 1.459962, 27.648812], [4.226734, 1.450057, 35.735611], [4.228128, 1.440152, 43.82241], [1.29275, 4.041181, 27.702489], [1.294144, 4.031276, 35.789288], [1.295538, 4.021371, 43.876087], [4.049551, 4.216926, 27.659784], [4.050944, 4.207021, 35.746583], [4.052339, 4.197116, 43.833382], [5.47608, 0.01075, 21.559812], [5.477474, 0.000845, 29.646611], [5.478868, -0.00906, 37.73341], [5.480262, -0.018965, 45.820209], [2.795372, 2.737494, 29.685093], [2.796767, 2.727589, 37.771892], [2.79816, 2.717684, 45.858691], [5.516348, -0.002476, 23.632251], [5.517742, -0.012381, 31.71905], [5.519136, -0.022286, 39.805849], [2.758348, 2.755524, 23.632251], [2.759742, 2.745619, 31.71905], [2.761136, 2.735714, 39.805849], [2.758, 2.758, 0.0], [5.517046, -0.007428, 27.67565], [5.518439, -0.017333, 35.762449], [5.519834, -0.027238, 43.849248], [2.759046, 2.750572, 27.67565], [2.76044, 2.740667, 35.762449], [2.761834, 2.730762, 43.849248], [2.7524, -0.011549, 25.706475], [2.753794, -0.021454, 33.793274], [2.755188, 5.484641, 41.880073], [0.01145, 2.753325, 25.705949], [0.012844, 2.74342, 33.792748], [0.014238, 2.733515, 41.879547], [2.764296, 0.006597, 21.558027], [2.76569, -0.003308, 29.644826], [2.767084, -0.013213, 37.731625], [2.768478, -0.023118, 45.818424], [5.506641, 2.747818, 29.645351], [5.508034, 2.737913, 37.73215], [5.509428, 2.728008, 45.818949]]}, "structure_after_relaxing_A": {"symbols": ["O", "O", "O", "O", "O", "O", "O", "O", "O", "O", "O", "O", "O", "O", "O", "O", "O", "O", "O", "O", "O", "O", "O", "O", "O", "O", "O", "O", "O", "O", "O", "O", "O", "Sb", "Sb", "Sb", "Sb", "Sb", "Sb", "Sb", "Sb", "Sb", "Sb", "Sb", "K", "K", "K", "Na", "Na", "Na", "K", "K", "Na", "Na", "Na", "O", "O", "O", "O", "O", "O", "O", "O", "O", "O", "O", "O", "O", "O", "O", "O", "O", "O", "O", "O", "O", "O", "O", "O", "O", "O", "O", "O", "O", "O", "O", "O", "O", "O", "O", "O", "O", "O", "O", "Sn", "Sn", "Sn", "Ti", "Ti", "Ti", "Ti", "Ti", "Ti", "Ti", "Ti", "Ti", "Ti", "Pb", "Pb", "Pb", "Pb", "Pb", "Pb", "Pb", "Pb", "Pb", "Pb", "Pb", "Pb", "Pb"], "cell": [[5.516, 0.0, 0.0], [0.0, 5.516, 0.0], [0.00453, -0.032191, 47.892647]], "positions": [[1.330632, 1.416485, 47.689], [1.177326, 1.580605, 7.575973], [1.179361, 1.578643, 15.426621], [3.976721, 1.218639, 7.859065], [3.980471, 1.226249, 15.710878], [1.470661, 4.155574, 47.821723], [1.539279, 4.297361, 7.857699], [1.530585, 4.292318, 15.715712], [4.338674, 3.935395, 8.14079], [4.332484, 3.941557, 15.992893], [0.116565, 0.238017, 1.961476], [0.14704, 0.265925, 9.822977], [0.143167, 0.283054, 17.669874], [2.610837, 2.652029, 1.947551], [2.491161, 2.611451, 9.822977], [2.482699, 2.607633, 17.683073], [1.16698, 1.595844, 4.175582], [1.177326, 1.580605, 12.069981], [1.153852, 1.589436, 19.928412], [3.963733, 1.203127, 3.925141], [3.976721, 1.218639, 11.78689], [3.923831, 1.159032, 19.675743], [1.556582, 4.313384, 3.889478], [1.539279, 4.297361, 11.788255], [1.588583, 4.347395, 19.657286], [4.356811, 3.926721, 3.658674], [4.338674, 3.935395, 11.505164], [4.367338, 3.902872, 19.310213], [5.380886, 5.251319, 5.891816], [5.36896, 5.250075, 13.752168], [3.014828, 2.904214, 5.890175], [3.024839, 2.904549, 13.752168], [2.965248, 2.926245, 21.596221], [0.013341, -0.004522, -0.00031], [5.516, 0.0, 7.858382], [5.514094, 0.001891, 15.710404], [2.758, 2.758, 7.858382], [2.756042, 2.758572, 15.717746], [5.516478, 0.000431, 3.926781], [5.516, 0.0, 11.787573], [5.513052, -0.011762, 19.624621], [2.76484, 2.761526, 3.922506], [2.758, 2.758, 11.787573], [2.763317, 2.755977, 19.655242], [2.801747, 5.489462, 1.890756], [2.802361, 5.470974, 9.822977], [2.803298, 5.470012, 17.664206], [0.055877, 2.713714, 1.924902], [0.058822, 2.700937, 9.822977], [0.065364, 2.695609, 17.643028], [2.710049, 0.045224, 5.887634], [2.713639, 0.045026, 13.752168], [5.45648, 2.81398, 5.886839], [5.457178, 2.815063, 13.752168], [5.450438, 2.799447, 21.7365], [1.197398, 1.631736, 23.464057], [1.167135, 1.649836, 31.701597], [1.156521, 1.645402, 39.782517], [3.88745, 1.196636, 23.674407], [3.8556, 1.153205, 31.745947], [3.853397, 1.132953, 39.838077], [4.064718, 1.307915, -0.095437], [1.625459, 4.322905, 23.687797], [1.663885, 4.338034, 31.692152], [1.667015, 4.335278, 39.806878], [4.289094, 3.913334, 23.810453], [4.35235, 3.841403, 31.736502], [4.358055, 3.832339, 39.862053], [4.252206, 4.01619, 0.114423], [0.096055, 0.083696, 25.718411], [0.042011, 5.490393, 33.791488], [0.064925, 5.536604, 41.897037], [2.664763, 2.669149, 25.6608], [2.724112, 2.753744, 33.753007], [2.70322, 2.69415, 41.830074], [1.463371, 1.293279, 27.763523], [1.469934, 1.274313, 35.778315], [1.451643, 1.272348, 43.953996], [4.213759, 1.442147, 27.669373], [4.226734, 1.450057, 35.735611], [4.216483, 1.416311, 43.872818], [1.317116, 4.051285, 27.68771], [1.294144, 4.031276, 35.789288], [1.30412, 4.037317, 43.873919], [4.076124, 4.187625, 27.60626], [4.050944, 4.207021, 35.746583], [4.069576, 4.18886, 43.794191], [5.332886, -0.250885, 21.568761], [5.458354, -0.043176, 29.649049], [5.478868, -0.00906, 37.73341], [5.441208, -0.131489, 45.887644], [2.810969, 2.768401, 29.684019], [2.796767, 2.727589, 37.771892], [2.833353, 2.799574, 45.833947], [5.516801, 0.002611, 23.635634], [5.517742, -0.012381, 31.71905], [5.5196, -0.022363, 39.803597], [2.74993, 2.751377, 23.693694], [2.759742, 2.745619, 31.71905], [2.759631, 2.732277, 39.847924], [2.772026, 2.753796, 0.078418], [5.526568, -0.003923, 27.669399], [5.518439, -0.017333, 35.762449], [5.527589, -0.031787, 43.832656], [2.75649, 2.735449, 27.701526], [2.76044, 2.740667, 35.762449], [2.781987, 2.742979, 43.926482], [2.766448, -0.021254, 25.718902], [2.753794, -0.021454, 33.793274], [2.759553, 5.502478, 41.87631], [0.011109, 2.748343, 25.689021], [0.012844, 2.74342, 33.792748], [0.034891, 2.722254, 41.882317], [2.750221, -0.010883, 21.762275], [2.777982, -0.023174, 29.648327], [2.767084, -0.013213, 37.731625], [2.770276, -0.011377, 45.815356], [5.507468, 2.758362, 29.639322], [5.508034, 2.737913, 37.73215], [5.535427, 2.734423, 45.843589]]}}, "run_times": ["r²SCAN relaxation of a strained layer in the DFT code, 4 runs (20 atoms): 55 to 132 s each on 16 vCPUs (Intel Xeon).", "r²SCAN bands and permittivity of a strained layer in the DFT code, 2 runs (20 atoms): 106 to 262 s each on 16 vCPUs (Intel Xeon).", "r²SCAN, HSE06, dielectric-dependent hybrid and spin–orbit levels of a strained layer in the DFT code, 2 runs (20 atoms): 198 to 471 s each on 16 vCPUs (Intel Xeon).", "r²SCAN relaxation of the superlattice (120 atoms): 375 s on 16 vCPUs (Intel Xeon)."]}